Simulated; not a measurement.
{"formula": "RaNiAtO6", "space_group": "C2", "property": "effective masses", "method": {"name": "r²SCAN+U without spin–orbit coupling or phonons, as the bare bands' conductivity masses, averaged over each edge's carriers at 300 K", "program": "The DFT code and BoltzTraP2 26.3.1"}, "notes": ["A carrier's mass is the harmonic mean over directions.", "The distance to the next band is the least at one k-point, among the states within 0.1 eV of the edge.", "A density-of-states mass is that of one band with both spins which would hold as many carriers.", "The moments are held in their order, which a real crystal may have lost at 300 K. Another order, even of nearly the same energy, can halve or double a heavy mass.", "These masses can depend strongly on the U, and with the same U two codes differed by a quarter in one of our tests. Real carriers in such a crystal may hop as small polarons, which are left out.", "Coordinates of k are in the reciprocal axes of the conventional cell.", "The remaining notes are on the crystal's structure and ground state.", "Nearly all the compounds of At and Ra from which the hull is built are copies of like elements' compounds, so a missing competing phase is likelier than usual.", "Spin–orbit coupling, left out unless a result names it, is strong in At. In our r²SCAN tests it raised four astatides' formation energies by 0.2 eV per At atom, lowered KAtF₄'s by as much, and narrowed the astatides' gaps by up to 0.9 eV.", "In our tests on oxides, the gap in r²SCAN with a U missed measured ones by 0.5 eV on average, and was about as often too wide as too narrow.", "r²SCAN+U can choose the wrong magnetic order, or give one to a crystal that really has none."], "caution": "Some of these results are doubtful; see the notes after them.", "values": {"electron_mass_mₑ": 2.9, "electron_masses_by_direction_mₑ": {"at 22° from [101]": 1.6, "along b": 3.9, "at 15° from [10−1]": 7.5}, "electron_density_of_states_mass_mₑ": 2.3, "effective_density_of_conduction_states_at_300_K_per_cm3": 8.7e+19, "conduction_bottom_at": "zone-boundary point k = (0, 1, 0.5)", "distance_to_the_next_conduction_band_of_its_spin_eV": 0.59, "distance_to_the_conduction_bottom_of_the_other_spin_eV": 0.18, "hole_mass_mₑ": 5.0, "hole_masses_by_direction_mₑ": {"at 4° from [10−1]": 3.3, "at 3° from [101]": 6.9, "along b": 7.0}, "hole_density_of_states_mass_mₑ": 3.9, "effective_density_of_valence_states_at_300_K_per_cm3": 1.9e+20, "valence_top_at": "Γ", "distance_to_the_next_valence_band_of_its_spin_eV": 0.77, "distance_to_the_valence_top_of_the_other_spin_eV": 0.6}, "structure": {"cell": {"a": 5.35, "b": 8.942, "c": 6.034, "beta": 91.74}, "sites": [["Ra", "2a", 0, 0, 0], ["Ni", "2b", 0, 0.6759, 0.5], ["At", "2b", 0, 0.3401, 0.5], ["O", "4c", 0.1185, 0.5197, 0.6811], ["O", "4c", 0.1868, 0.8191, 0.6757], ["O", "4c", 0.1879, 0.2067, 0.7041]], "relaxed_in": "r²SCAN+U (U = 2.4 eV on Ni)", "starting_structure": "a guess, made by putting other elements into another crystal's structure, with its cell estimated from like compounds, by learned potentials and a fit to DFT's volumes"}, "ground_state": {"method": "r²SCAN+U", "program": "dft", "energy_above_hull_meV_per_atom": 69, "magnetic_order": "ferromagnetic", "kind_of_order_is_decided_in_this_method": false}, "notes_on_the_results": {"notes": ["HSE06 puts the conduction bottom at Γ, so the electrons' masses may differ from these.", "The gap of these bands, 0.89 eV, is well under HSE06's, 2.12, but HSE06 can overstate the gaps of such compounds, so either may be the nearer.", "The remaining notes are on the crystal's structure and ground state.", "The crystal's relaxation began in space group P312 with 9 atoms in the primitive cell, and didn't keep that symmetry.", "The magnetic order is undecided, since the lowest states are too close to rank with confidence.", "The gap depends on the order: in r²SCAN+U and on the same k-points, another state, with opposed spins and no net moment, has a gap that is 0.10 eV wider."], "on_the_method": {"known_error": "We have no test on magnets or on bands as narrow as its holes', whose masses depend strongly on the functional and the U, and whose real carriers often hop as small polarons."}}, "run_times": {"this_property": ["r²SCAN+U single point with band energies, 6 runs (9 atoms, 384 k-points, spin-polarised): from 39 s (bands at 1 k-point) to 1.9 min (bands at 296 k-points) on 16 vCPUs, summing to 6.6 min.", "BoltzTraP2, band interpolation and Boltzmann transport (9 atoms, 4 bands, 491 irreducible k-points): 6 s on 4 vCPUs (AMD EPYC).", "Together these used 1.8 vCPU-hours."]}}